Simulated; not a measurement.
{"formula": "TaNb2B2", "space_group": "P4/mbm", "property": "relaxed structure and formation energy", "method": {"name": "r²SCAN", "program": "dft", "known_error": "On alloys and other crystals with few anions or none in our tests, it missed measured formation enthalpies by 0.05 eV per atom and volumes by 1.5% on average. Its competing phases and elements may have used any of our builds. Put on one zero, their energies agreed within 0.13 meV per atom in nine of ten, but about one magnetic run in fifty ended in another state."}, "notes": ["A learned potential took the relaxation's first steps, and DFT finished it. No distortion of lower symmetry was looked for, except any that an order of spins or orbitals brings, so the crystal may be unstable against one.", "The values with spin–orbit coupling rest on a further run, with no atom moved. All the others leave it out.", "The hull is built from a list of measured and predicted phases of these elements, in the same method. Most of those were relaxed by a learned potential and then loosely by DFT, which in a few left the potential's cell as it was.", "In our tests the cohesive energies of 22 transition metals missed by 0.4 eV per atom on average, and a compound carries its elements' errors in proportion.", "The states at the Fermi level are averaged over about 0.1 eV.", "The formation energy is relative to bcc Ta, bcc Nb and α-rhombohedral B.", "Our list of phases has no other structure of this formula, so none was compared."], "values": {"formation_energy_eV_per_atom": -0.726, "energy_above_hull_meV_per_atom": 0, "cohesive_energy_eV_per_atom": 7.37, "band_gap_eV": 0.0, "states_at_fermi_level_per_eV_per_atom": 0.26, "unenhanced_sommerfeld_coefficient_mJ_per_K2_per_mol_of_atoms": 0.61, "density_g_per_cm3": 10.18, "volume_Å3_per_atom": 12.67, "magnetic_order": "none", "formation_energy_with_spin_orbit_eV_per_atom": -0.727, "band_gap_with_spin_orbit_eV": 0.0, "states_at_fermi_level_with_spin_orbit_per_eV_per_atom": 0.26, "dimensions_of_bonding": 3, "is_polar": false, "nearest_neighbours_Å": {"B–B": 1.87, "Nb–B": 2.45, "Ta–B": 2.52}, "neighbours": {"Ta": "4 B at 2.52 Å, 8 Nb at 2.82 Å and 2 Ta at 3.30 Å", "Nb": "6 B (4 at 2.45 and 2 at 2.51 Å), 4 Ta at 2.82 Å and 7 Nb (1 at 3.11, 4 at 3.22 and 2 at 3.30 Å)", "B": "1 B at 1.87 Å, 6 Nb (4 at 2.45 and 2 at 2.51 Å) and 2 Ta at 2.52 Å"}, "lowest_mixture_of_other_formulas": [{"formula": "Nb3B2", "space_group": "P4/mbm", "share_of_atoms": 0.667, "formation_energy_eV_per_atom": -0.713, "structure_is_from": "the Materials Project"}, {"formula": "Ta3B2", "space_group": "P4/mbm", "share_of_atoms": 0.333, "formation_energy_eV_per_atom": -0.741, "structure_is_from": "the Materials Project"}], "energy_above_that_mixture_meV_per_atom": -4}, "structure": {"cell": {"a": 6.193, "c": 3.304}, "sites": [["Ta", "2a", 0, 0, 0], ["Nb", "4h", 0.1776, 0.6776, 0.5], ["B", "4g", 0.3932, 0.8932, 0]], "relaxed_in": "r²SCAN", "before_relaxation": {"source": "a calculated one from the Open Quantum Materials Database", "space_group": "P4/mbm", "cell": {"a": 6.216, "c": 3.315}, "sites": [["Ta", "2a", 0, 0, 0], ["Nb", "4h", 0.1773, 0.6773, 0.5], ["B", "4g", 0.3934, 0.8934, 0]]}}, "notes_on_the_results": {"notes": ["The relaxed crystal is itself among the listed phases, one from OQMD.", "No lower state came from starting with parallel spins."]}, "run_times": {"relaxation_and_ground_state": ["The learned potential PET-MAD, first guess at the structure, which DFT may not use (10 atoms): 14 s on 4 vCPUs (Intel Xeon).", "r²SCAN single point, 5 runs (10 atoms): from 7 s (252 k-points, light settings) to 12 s (640 k-points) on 4 vCPUs (AMD EPYC), summing to 47 s.", "r²SCAN relaxation (10 atoms, 300 k-points, 6 steps): 15 s on 4 vCPUs (AMD EPYC).", "r²SCAN single point with band energies (10 atoms, 350 k-points, bands at 183 k-points): 6 s on 16 vCPUs (AMD EPYC).", "r²SCAN single point with density of states (10 atoms, 225 k-points, 1,800-point k-mesh for the density of states): 14 s on 4 vCPUs (AMD EPYC).", "r²SCAN+SOC single point with density of states (10 atoms, 225 k-points, 1,800-point k-mesh for the density of states): 18 s on 16 vCPUs (AMD EPYC).", "Together these used 12 vCPU-minutes."]}}